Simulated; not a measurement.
{"formula": "CsGdSiS4", "space_group": "P2_12_12_1", "property": "dielectric response", "method": {"name": "r²SCAN+rVV10 finite displacements for the vibrations and the Born charges, by forces and Berry phases, and HSE06 perturbation theory for the electronic permittivity, at 0 K, in its magnetic order", "program": "dft", "known_error": "In our tests of this method on magnetic insulators in which HSE06 gave a value, most of them with a U, the electronic permittivity was typically 5% from the measured one (12 crystals, whose mean errors reached 10%), and the static one typically 7% (15, many measured at room temperature, whose mean errors reached 21%)."}, "notes": ["The indices and the reflectance, at normal incidence, hold well below the gap and above the vibrations, and the polarisability is by Clausius and Mossotti's relation. A single permittivity is a mean over directions, and the single index and the reflectance follow from the mean electronic permittivity. The principal indices are listed lowest first, and the birefringence is their spread.", "Tensors have x along a and y in the plane of a and b, and a Born tensor is that of the atom at its site's listed position, with a row for each direction of the field. An element's sites are numbered in the structure's order.", "The listed frequencies are harmonic, at Γ and transverse, with each degenerate set given once. Stability away from Γ wasn't calculated.", "The static permittivity is for a cell that keeps its shape, so it leaves out any part from a piezoelectric strain.", "The remaining notes are on the crystal's structure and ground state.", "The gap in r²SCAN+rVV10 is typically 20 to 30% too narrow, by our tests.", "r²SCAN+rVV10 can choose the wrong magnetic order, or give one to a crystal that really has none."], "caution": "Some of these results are doubtful; see the notes after them.", "structure": {"cell": {"a": 6.348, "b": 6.689, "c": 17.59}, "sites": [["Cs", "4a", -0.0025, 0.01, 0.032], ["Gd", "4a", 0.2076, 0.5178, 0.7279], ["Si", "4a", 0.2106, 0.0193, 0.3343], ["S", "4a", 0.0531, 0.515, 0.0939], ["S", "4a", 0.0682, 0.748, 0.8553], ["S", "4a", 0.1052, 0.2457, 0.8465], ["S", "4a", 0.1134, 0.0696, 0.2205]], "relaxed_in": "r²SCAN+rVV10", "starting_structure": "a measured one from the Crystallography Open Database"}, "values": {"static_permittivity": 8.91, "electronic_permittivity": 4.23, "ionic_permittivity": 4.68, "refractive_index": 2.06, "principal_refractive_indices": [1.936, 2.095, 2.132], "birefringence": 0.196, "reflectance_below_the_gap": 0.119, "electronic_polarisability_Å3_per_formula_unit": 23.1, "static_permittivity_tensor": [[11.0, 0, 0], [0, 9.48, 0], [0, 0, 6.22]], "electronic_permittivity_tensor": [[4.55, 0, 0], [0, 4.39, 0], [0, 0, 3.75]], "born_charges_e": [{"site": "Cs", "mean": 1.44, "tensor": [[1.16, -0.02, -0.03], [-0.01, 1.27, 0.04], [-0.02, 0.05, 1.89]]}, {"site": "Gd", "mean": 3.39, "tensor": [[4.32, -0.01, 0.13], [-0.09, 3.65, -0.03], [-0.1, 0.16, 2.2]]}, {"site": "Si", "mean": 2.36, "tensor": [[3.05, -0.11, 0.04], [-0.05, 2.48, -0.4], [-0.34, -0.05, 1.56]]}, {"site": "S1", "mean": -1.76, "tensor": [[-2.37, 0.07, 0.14], [0.1, -1.15, 0.02], [0.29, 0.06, -1.77]]}, {"site": "S2", "mean": -1.77, "tensor": [[-1.92, -0.04, 0.02], [-0.03, -2.12, -0.21], [-0.03, -0.06, -1.27]]}, {"site": "S3", "mean": -1.84, "tensor": [[-1.97, 0.11, -0.2], [0.09, -2.37, 0.26], [-0.13, 0.17, -1.19]]}, {"site": "S4", "mean": -1.82, "tensor": [[-2.27, -0.37, -0.21], [-0.38, -1.78, 0.38], [-0.13, 0.2, -1.41]]}], "infrared_active_frequencies_cm-1": [20, 38, 40, 41, 43, 50, 55, 55, 70, 80, 84, 86, 88, 88, 88, 101, 126, 126, 135, 146, 147, 147, 151, 151, 153, 154, 156, 166, 171, 174, 186, 189, 189, 205, 221, 221, 227, 238, 239, 249, 261, 265, 273, 275, 275, 291, 294, 297, 405, 407, 407, 500, 503, 503, 533, 540, 544, 563, 566, 569], "permittivity_that_each_adds": [0.0, 0.59, 0.0, 0.0, 0.0, 0.01, 0.0, 0.05, 0.0, 0.01, 0.01, 0.4, 0.01, 0.02, 0.05, 0.92, 0.01, 0.0, 0.07, 0.0, 0.04, 0.31, 0.08, 0.55, 0.05, 0.11, 0.09, 0.08, 0.17, 0.1, 0.05, 0.0, 0.0, 0.04, 0.0, 0.01, 0.07, 0.0, 0.0, 0.06, 0.05, 0.01, 0.04, 0.0, 0.17, 0.0, 0.03, 0.03, 0.0, 0.0, 0.0, 0.15, 0.01, 0.0, 0.01, 0.03, 0.11, 0.03, 0.0, 0.05], "other_optical_frequencies_cm-1": [25, 31, 58, 66, 82, 88, 101, 135, 145, 154, 173, 185, 204, 227, 249, 272, 290, 405, 500, 533, 561], "highest_polar_longitudinal_frequency_cm-1": 587}, "ground_state": {"method": "r²SCAN+rVV10", "program": "dft", "energy_above_hull_meV_per_atom": 0, "magnetic_order": "antiferromagnetic", "kind_of_order_is_decided_in_this_method": false}, "notes_on_the_results": {"notes": ["Those differ slightly, which adds to the error of any difference between the runs, and can by itself fail a check.", "Perturbation theory here doesn't take r²SCAN with spin, so the electronic permittivity is HSE06's, on the same structure. The field's k-mesh was a little too coarse. So HSE06's response is corrected by half of the change that PBEsol shows from that mesh to a converged one, since HSE06's electronic permittivity changed by about that share in our tests. Uncorrected, the mean electronic permittivity is 4.20.", "Of the 4.68 that the ions add to the mean permittivity, 0.92 comes from the vibration at 101 cm⁻¹ (kinetic energy 67% S and 24% Gd), 0.59 from that at 38 cm⁻¹ (69% Cs, 18% Gd and 11% S) and 0.55 from that at 151 cm⁻¹ (78% S and 17% Gd). The polar vibrations' mean frequency, weighted by what each adds and taken over inverse squares, is 83 cm⁻¹.", "The lowest optical vibration's kinetic energy is 52% Gd and 39% S, and the highest one's 64% Si and 36% S.", "For comparison, the crystal was relaxed again and calculated wholly in PBEsol, without dispersion forces. Its volume there is 1.1% smaller. Its gap on the k-mesh is then 1.89 eV. That gives a mean electronic permittivity of 4.91 and a static one of 10.0, with the lowest vibration at 20 cm⁻¹. That relaxation, and any run in PBEsol with phonons or Berry phases, count in this record's times, but not in its values.", "The remaining notes are on the crystal's structure and ground state.", "Learned potentials relaxed some other structures of this formula and put them higher, and DFT didn't calculate them, so one may still be lower.", "The magnetic order is undecided, since the lowest states are too close to rank with confidence.", "The gap depends on the order: in r²SCAN+rVV10 and on the same k-points, another state, with a net moment of 3.5 μB per formula unit, has a gap that is 0.07 eV narrower."]}, "run_times": {"this_property": ["r²SCAN+rVV10 finite-difference Γ-point phonons with their ground state (28 atoms, 12 k-points, spin-polarised): 20 min on 16 vCPUs (AMD EPYC).", "r²SCAN+rVV10 single point with Berry-phase polarisation, 43 runs (28 atoms, 32 k-points, spin-polarised): 28 to 50 s each on 16 vCPUs, summing to 29 min.", "HSE06 single point (28 atoms, 9 k-points, spin-polarised): 93 s on 16 vCPUs (AMD EPYC).", "HSE06 DFPT permittivity and Born charges with their ground state (28 atoms, 9 k-points, spin-polarised): 41 min on 32 vCPUs (AMD EPYC).", "PBEsol single point (28 atoms, 12 k-points, spin-polarised): 38 s on 4 vCPUs (AMD EPYC).", "PBEsol single point, 2 runs (28 atoms, 60 k-points, spin-polarised): 36 to 41 s each on 16 vCPUs (AMD EPYC).", "PBEsol single point with band energies, 5 runs (28 atoms, 60 k-points, spin-polarised): from 51 s (bands at 10 k-points) to 76 s (bands at 46 k-points) on 16 vCPUs (AMD EPYC), summing to 5.2 min.", "PBEsol DFPT permittivity and Born charges with their ground state (28 atoms, 9 k-points, spin-polarised): 3.0 min on 16 vCPUs (AMD EPYC).", "PBEsol DFPT permittivity and Born charges with their ground state (28 atoms, 24 k-points, further k-points of its own for the field's response, spin-polarised): 3.9 min on 16 vCPUs (AMD EPYC).", "PBEsol relaxation (28 atoms, 12 k-points, spin-polarised, 6 steps): 29 s on 16 vCPUs (AMD EPYC).", "PBEsol DFPT Γ-point phonons, permittivity and Born charges with their ground state (28 atoms, 24 k-points, further k-points of its own for the field's response, spin-polarised): 14 min on 16 vCPUs (AMD EPYC).", "Together these used 43 vCPU-hours."]}}